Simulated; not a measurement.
{"formula": "Ni4As", "space_group": "I4/m", "property": "electric field gradients and quadrupole couplings", "method": {"name": "r²SCAN", "program": "our DFT code", "known_error": "In our tests on 74 crystals, 83 quadrupole couplings of various elements lay typically 10% from the measured ones, and within 25% four times in five, though small ones can be far off."}, "notes": ["The gradients are for atoms at rest. Vzz is the tensor's principal value of largest size. A coupling is the size of eQVzz/h, for the isotope's tabulated quadrupole moment Q (Stone, IAEA, INDC(NDS)-0833, 2021).", "The gradient at Ni is less sure than the known error says. In our repeats of gradients over 0.3 × 10²¹ V/m² that passed our other checks, our DFT code's and VASP's sizes differed by over a quarter at 17 of 48 sites of Ni and 12 of 44 of Ir, against 4% of all others."], "caution": "Some of these results are doubtful; see the notes after them.", "structure": {"cell": {"a": 5.469, "c": 3.682}, "sites": [["Ni", "8h", 0.1944, 0.3927, 0], ["As", "2a", 0, 0, 0]], "relaxed_in": "r²SCAN", "starting_structure": "a calculated one from the Alexandria database"}, "values": {"sites": {"Ni": {"Vzz_1e21_V_per_m2": 3.57, "asymmetry": 0.71, "isotope": "61Ni", "quadrupole_coupling_size_MHz": 14.0, "highest_NQR_line_MHz": 7.55}, "As": {"Vzz_1e21_V_per_m2": 3.76, "asymmetry": 0.0, "Vzz_axis": "along c", "isotope": "75As", "quadrupole_coupling_size_MHz": 28.3, "highest_NQR_line_MHz": 14.1}}}, "ground_state": {"method": "r²SCAN", "program": "our DFT code", "energy_above_hull_meV_per_atom": 88, "magnetic_order": "none"}, "notes_on_the_results": {"notes": ["By Löwdin's projections, As's p orbital along the axis of Vzz holds 1.27 electrons, and the two across it 1.28 each on average. These counts move charge from anions to cations, so they compare only between sites with like neighbours, and to about 0.03 electron. In our tests an imbalance of under 0.2 electron followed the gradient poorly.", "At Ni, a coarser mesh of k-points may change the gradient by up to a quarter, or by 0.04 × 10²¹ V/m² where it is small."]}, "run_times": {"this_property": ["Our DFT code, r²SCAN single point with electric field gradients (5 atoms, 8,788 k-points): 19 s on 16 vCPUs (AMD EPYC).", "Our DFT code, r²SCAN single point with electric field gradients (5 atoms, 4,000 k-points): 37 s on 4 vCPUs (AMD EPYC).", "Our DFT code, r²SCAN single point (5 atoms, 2,048 k-points): 19 s on 4 vCPUs (AMD EPYC).", "Together these used 8.8 vCPU-minutes."]}}